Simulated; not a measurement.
{"formula": "Sc8Ga2Ge", "space_group": "C2/m", "property": "relaxed structure and formation energy", "method": {"name": "r²SCAN", "program": "dft", "known_error": "On alloys and other crystals with few anions or none in our tests, it missed measured formation enthalpies by 0.05 eV per atom and volumes by 1.5% on average. Its competing phases and elements may have used any of our builds. Put on one zero, their energies agreed within 0.13 meV per atom in nine of ten, but about one magnetic run in fifty ended in another state."}, "notes": ["A learned potential took the relaxation's first steps, and DFT finished it. No distortion of lower symmetry was looked for, except any that an order of spins or orbitals brings, so the crystal may be unstable against one.", "The hull is built from a list of measured and predicted phases of these elements, in the same method. Most of those were relaxed by a learned potential and then loosely by DFT, which in a few left the potential's cell as it was.", "In our tests the cohesive energies of 22 transition metals missed by 0.4 eV per atom on average, and a compound carries its elements' errors in proportion.", "The states at the Fermi level are averaged over about 0.1 eV.", "A label such as Sc1 counts that element's sites, in the structure's order.", "The formation energy is relative to hcp Sc (ferromagnetic in r²SCAN, unlike the real metal; the moments lower that metal by about 40 meV per Sc atom), α-Ga and diamond Ge.", "Our list of phases has no other structure of this formula, so none was compared."], "caution": "Some of these results are doubtful; see the notes after them.", "structure": {"cell": {"a": 17.692, "b": 4.593, "c": 6.119, "beta": 105.94}, "sites": [["Sc", "4i", 0.0922, 0, 0.46], ["Sc", "4i", 0.1573, 0, 0.9903], ["Sc", "4i", 0.2822, 0, 0.6755], ["Sc", "4i", 0.4737, 0, 0.2244], ["Ga", "4i", 0.3205, 0, 0.2546], ["Ge", "2a", 0, 0, 0]], "relaxed_in": "r²SCAN", "before_relaxation": {"source": "a calculated one from the Alexandria database", "space_group": "C2/m", "cell": {"a": 17.597, "b": 4.59, "c": 6.153, "beta": 104.64}, "sites": [["Sc", "4i", 0.0914, 0, 0.4618], ["Sc", "4i", 0.1566, 0, 0.9867], ["Sc", "4i", 0.2832, 0, 0.6817], ["Sc", "4i", 0.4743, 0, 0.2266], ["Ga", "4i", 0.3173, 0, 0.2504], ["Ge", "2a", 0, 0, 0]]}}, "values": {"formation_energy_eV_per_atom": -0.426, "energy_above_hull_meV_per_atom": 93, "cohesive_energy_eV_per_atom": 4.22, "band_gap_eV": 0.0, "states_at_fermi_level_per_eV_per_atom": 0.61, "unenhanced_sommerfeld_coefficient_mJ_per_K2_per_mol_of_atoms": 1.45, "density_g_per_cm3": 3.97, "volume_Å3_per_atom": 21.73, "magnetic_order": "ferromagnetic", "kind_of_order_is_decided_in_this_method": false, "net_moment_μB_per_formula_unit": 2.37, "dimensions_of_bonding": 3, "is_polar": false, "nearest_neighbours_Å": {"Sc–Ga": 2.77, "Sc–Ge": 2.78}, "neighbours": {"Sc1": "1 Ge at 2.84 Å, 2 Ga at 3.04 Å and 10 Sc at 3.13 to 3.45 Å", "Sc2": "1 Ge at 2.80 Å, 3 Ga (2 at 2.83 and 1 at 2.90 Å) and 7 Sc at 3.07 to 3.38 Å", "Sc3": "4 Ga (1 at 2.84, 2 at 3.03 and 1 at 3.42 Å) and 8 Sc at 3.07 to 3.45 Å", "Sc4": "1 Ga at 2.77 Å, 2 Ge at 2.78 Å and 8 Sc at 3.13 to 3.41 Å", "Ga": "10 Sc (9 at 2.77 to 3.04 and 1 at 3.42 Å)", "Ge": "8 Sc (4 at 2.78, 2 at 2.80 and 2 at 2.84 Å) [cube]"}, "lowest_mixture_of_other_formulas": [{"formula": "Sc2Ga", "space_group": "P6_3/mmc", "share_of_atoms": 0.545, "formation_energy_eV_per_atom": -0.543, "structure_is_by_analogy": true}, {"formula": "Sc5Ge3", "space_group": "P6_3/mcm", "share_of_atoms": 0.242, "formation_energy_eV_per_atom": -0.919, "structure_is_from": "the Materials Project"}, {"formula": "Sc", "share_of_atoms": 0.212}], "energy_above_that_mixture_meV_per_atom": 93}, "notes_on_the_results": {"notes": ["The magnetic order is undecided, since the lowest states are too close to rank with confidence. DFT often gives a metal weak moments that the real one lacks, so this one's may not be real."]}, "run_times": {"relaxation_and_ground_state": ["The learned potential PET-MAD, first guess at the structure, which DFT may not use (11 atoms): 15 s on 4 vCPUs (Intel Xeon).", "r²SCAN single point, 2 runs (11 atoms): 27 s (200 k-points, light settings) and 39 s (36 k-points, spin-polarised) on 4 vCPUs (Intel Xeon).", "r²SCAN single point, 32 runs (spin-polarised): from 15 s (11 atoms, 200 k-points, light settings) to 4.2 min (22 atoms, 240 k-points) on 16 vCPUs, summing to 48 min.", "r²SCAN relaxation, 5 runs (spin-polarised): from 1.7 min (22 atoms, 84 k-points, 5 steps) to 3.5 min (22 atoms, 100 k-points, 6 steps) on 16 vCPUs (Intel Xeon), summing to 14 min.", "r²SCAN single point with band energies (11 atoms, 480 k-points, bands at 282 k-points, spin-polarised): 49 s on 16 vCPUs (Intel Xeon).", "Together these used 17 vCPU-hours."]}}